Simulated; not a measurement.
{"formula": "Cs2MnP2Se6", "space_group": "P2_1/c", "property": "magnetic ground state among collinear orders", "method": {"name": "r²SCAN+rVV10", "program": "dft", "known_error": "On insulators without a U in our tests, it told rightly whether a magnet has a net moment or is an antiferromagnet in 124 of 135, missed measured ordered moments by 0.4 μB on average, and gave an order to 9 of 22 that really have none. Its competing phases and elements may have used one too. Put on one zero, their energies agreed within 0.13 meV per atom in nine of ten, but about one magnetic run in fifty ended in another state."}, "notes": ["The moments are spins alone, and a site's is that within a sphere whose radius is about 0.4 of its atom's shortest bond.", "Without a U, the gap in r²SCAN+rVV10 of a compound with moments on an open d shell can be several times too narrow."], "caution": "Some of these results are doubtful; see the notes after them.", "structure": {"cell": {"a": 6.405, "b": 12.955, "c": 9.927, "beta": 127.21}, "sites": [["Cs", "4e", 0.2776, 0.1707, 0.5237], ["Mn", "2a", 0, 0, 0], ["P", "4e", 0.3359, 0.5396, 0.3806], ["Se", "4e", 0.0197, 0.0742, 0.752], ["Se", "4e", 0.2259, 0.6692, 0.4668], ["Se", "4e", 0.4941, 0.08, 0.2465]], "relaxed_in": "r²SCAN+rVV10", "starting_structure": "a calculated one from the Materials Project"}, "values": {"magnetic_order": "antiferromagnetic", "kind_of_order_is_decided_in_this_method": true, "net_moment_μB_per_formula_unit": 0.0, "site_moments_μB": {"Mn": [4.42, -4.42]}, "list_of_orders": [{"order": "the ground state's order (spins opposed in all of the Mn–Mn pairs at 6.40 Å, all at 7.92 Å and all at 8.16 Å)", "energy_meV_per_magnetic_atom": -6.5}, {"order": "spins opposed in all of the Mn–Mn pairs at 6.40 Å, all at 7.92 Å and none at 8.16 Å", "energy_meV_per_magnetic_atom": -6.4}, {"order": "spins opposed in all of the Mn–Mn pairs at 6.40 Å, all at 7.92 Å and half at 8.16 Å", "energy_meV_per_magnetic_atom": -6.4}, {"order": "spins opposed in all of the Mn–Mn pairs at 6.40 Å, none at 7.92 Å and half at 8.16 Å", "energy_meV_per_magnetic_atom": -5.9}, {"order": "parallel spins", "energy_meV_per_magnetic_atom": 0}]}, "ground_state": {"method": "r²SCAN+rVV10", "program": "dft", "energy_above_hull_meV_per_atom": 0}, "notes_on_the_results": {"notes": ["By their coarse meshes of k-points, the list's energies can be several meV off.", "Spins are opposed in all of the Mn–Mn pairs at 6.40 Å and in all at 7.92 Å. The spins form alternating (1 0 −2) layers, 4.9 Å apart. With its spins parallel, the net moment is 5.00 μB per formula unit, which counts the spin outside the spheres too.", "This is the lowest state found from eight collinear starts. The list's distances and energies, per Mn, are from rougher runs with fewer k-points, on the structure relaxed from parallel spins. With the full k-points, and relaxed only where that promised a gain, this state lies 6.5 meV per Mn below parallel spins. Relaxing this order promised next to no gain, so its structure is the one to which the parallel start relaxed. The list leaves out further states, from −0.8 up."]}}